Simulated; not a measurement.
{"formula": "Ba2Ca3Mg2", "space_group": "Cmmm", "property": "surface energy and work function", "of": {"face": "(0 0 1)", "terminations": ["CaMg2, with Ba2Ca2 at 2.06 Å beneath it as cut", "Ba2Ca2, with CaMg2 at 2.06 Å beneath it as cut"]}, "method": {"name": "r²SCAN on a slab", "program": "dft", "known_error": "In our r²SCAN tests on four faces of Fe and Ni, work functions were 0.25 to 1.0 eV too low, and Fe's mean surface energy matched measurement; other magnets' are untested."}, "notes": ["The slab was started in the crystal's magnetic order, and no other was tried at the face.", "The surface stress is rough: in our test on one face of a metal, it went from 0.8 to 1.9 N/m with the mesh and the thickness.", "The cut breaks 9.6 Ca–Ca (3.87 to 4.13 Å), 5.5 Ba–Mg (3.78 Å), 5.5 Ca–Mg (3.42 Å) and 2.7 Ba–Ba (4.13 Å) bonds per nm², for the two new faces together.", "The slab's two sides differ, so its energy and stress are their means, and any pair of numbers is in the order of the terminations.", "The slab is bare and stoichiometric. A learned potential (PET-OMat) chose its cut and starting positions, from which r²SCAN relaxed it, with its middle held. A reconstruction may have been missed, and no other thickness was tried."], "caution": "The crystal's structure or ground state is in some doubt; see the notes after the results.", "values": {"mean_surface_energy_J_per_m2": 0.5, "work_function_eV": [3.13, 2.69], "mean_tensile_surface_stress_averaged_over_directions_N_per_m": 0.4, "outer_atoms_move_out_from_slab_middle_A": [{"Ca": 0.0, "Mg": 0.02}, {"Ba": 0.04, "Ca": -0.01}]}, "structure": {"cell": {"a": 4.237, "b": 34.342, "c": 4.126}, "sites": [["Ba", "4i", 0, 0.1913, 0], ["Ca", "2c", 0.5, 0, 0.5], ["Ca", "4i", 0, 0.0727, 0], ["Mg", "4j", 0, 0.3775, 0.5]], "relaxed_in": "r²SCAN", "starting_structure": "a calculated one from the Alexandria database", "slab": {"atoms": 21, "thickness_A": 12.4, "surface_cell": {"a": 4.24, "b": 17.3, "gamma": 83.0}}}, "ground_state": {"method": "r²SCAN", "program": "dft", "energy_above_hull_meV_per_atom": 43, "magnetic_order": "ferromagnetic", "kind_of_order_is_decided_in_this_method": false}, "notes_on_the_results": {"notes": ["Another cut of this face gives 0.5 J/m².", "The remaining notes are on the crystal's structure and ground state.", "The magnetic order is undecided, since the lowest states are too close to rank with confidence. DFT often gives a metal weak moments that the real one lacks, so this one's may not be real."]}, "run_times": {"this_property": ["The learned potential PET-OMat, first guess at the structure, which DFT may not use (7 atoms): 9 s on 4 vCPUs (Intel Xeon).", "The learned potential PET-OMat, screening and relaxations of candidate slabs, 3 runs (at most 96 atoms): from 35 s (1 face) to 4.6 min (14 faces) on 16 vCPUs, summing to 6.6 min.", "r²SCAN relaxation in a fixed cell, 4 runs (spin-polarised, cell with vacuum): from 27 s (7 atoms, 81 k-points, 4 steps) to 14 min (42 atoms, 18 k-points, 5 steps) on 16 vCPUs, summing to 23 min.", "r²SCAN single point, 8 runs (spin-polarised): from 25 s (7 atoms, 182 k-points, cell with vacuum) to 14 min (21 atoms, 52 k-points, cell with vacuum) on 16 vCPUs (Intel Xeon), summing to 51 min.", "Together these used 21 vCPU-hours.", "These runs were for 4 cuts of its faces together."]}}